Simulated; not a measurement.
{"formula": "Cu2ZrTe3", "space_group": "C2/m", "property": "point defect", "of": {"defect": "F on Te's site", "site": ["Te", "4i", 0.4154, 0, 0.6372]}, "method": {"name": "HSE06 supercell at one k-point, with the atoms held where r²SCAN+rVV10 left them after a search in PBEsol, and corrected for its size", "program": "VASP 6.6.1, with our DFT code for the band gap and the permittivities, and pydefect 0.10.1 for the correction", "known_error": "Twenty donors' levels were 0.13 eV from measured ones on average, but the eight deeper than 0.1 eV were 0.3 off and the worst 1.2; those tests had no host whose gap r²SCAN closes."}, "notes": ["A shallow level's depth isn't the hybrid's own, since the model takes its mass and permittivity from the study in r²SCAN.", "The remaining notes are on the crystal's structure and ground state.", "r²SCAN+rVV10 puts Cu's and Ag's filled d levels too high, so such a compound's gap is typically 0.6 to 1.1 eV too narrow, and can close."], "caution": "Some of these results are doubtful; see the notes after them.", "values": {"host_band_gap_eV": 0.3, "stable_charges": [1, 0], "transition_levels": [{"charges": "+1/0", "above_valence_band_eV": 0.24, "below_conduction_band_eV": 0.06, "kind": "shallow donor"}]}, "structure": {"cell": {"a": 20.375, "b": 4.062, "c": 7.289, "beta": 98.83}, "sites": [["Cu", "4i", 0.0487, 0, 0.1482], ["Cu", "4i", 0.2857, 0, 0.576], ["Zr", "4i", 0.3539, 0, 0.9493], ["Te", "4i", 0.079, 0, 0.8171], ["Te", "4i", 0.2499, 0, 0.2204], ["Te", "4i", 0.4154, 0, 0.6372]], "relaxed_in": "r²SCAN+rVV10", "starting_structure": "a calculated one from the Materials Project"}, "ground_state": {"method": "r²SCAN+rVV10", "program": "our DFT code", "energy_above_hull_meV_per_atom": 0, "magnetic_order": "none"}, "notes_on_the_results": {"notes": ["Charges from +1 to −1 were calculated, in a supercell of 48 atoms whose images lie 10.9 Å apart. There, at one mean-value k-point, away from Γ, VASP relaxed 13 defect structures with PBEsol, and then, with r²SCAN+rVV10, the best at each charge that the defect held. A relaxation stops, often at its first step in the second functional, once it is predicted to gain under 4 meV more in the first or 8 meV in the second, and that gain is counted. One that runs out of steps may have up to 50 meV left. The size correction (after Kumagai and Oba) uses a static permittivity of 11 to 21 by axis, from our DFT code's perturbation theory with r²SCAN. That functional gives this crystal next to no gap, so the permittivity is a rough one, from a coarse k-mesh that avoids the points of high symmetry, and with the response to a field in HSE06. Of three sites it is on the one that is lowest at a charge of +1, by 0.18 and 1.02 eV in PBEsol. Its other charges were started only there, and on another site its levels may differ.", "VASP then ran HSE06 on two of the defect's structures and on the perfect cell, with the atoms held. Those are the states that were stable in r²SCAN or might become so, and the hybrid hasn't tested any other charge. The valence-band top is the perfect cell's highest level, moved by r²SCAN's step from its k-point to the true top, and the gap of 0.3 eV is HSE06's by our DFT code. Spin–orbit coupling is left out, and may narrow that gap by up to a few tenths of an eV.", "As the Fermi level rises through the gap, the defect's charge goes from +1 to 0. (+1/0) is shallow: no deeper state of its electron was found, and a hydrogen-like model with a calculated band mass of 0.94 free-electron masses binds it by roughly 0.06 eV. No negative state was found to be stable in the gap.", "Counting from the valence-band top, the study from r²SCAN+rVV10's energies, in the same gap, has (+1/0) shallow, about 0.06 eV from the conduction-band bottom by a hydrogen-like model.", "At a charge of +1, it has 1 Zr at 1.92 Å, where Te had 3 Cu at 2.60 Å and 1 Zr at 2.76 Å (of which 3 Cu are now 2.90 to 3.01 Å away), and lies 0.7 Å off the site.", "At a charge of −1 the extra electrons spread widely from each of the search's usual starting structures that settled in PBEsol, whose conduction band lies too low. A DX centre isn't ruled out.", "With so narrow a gap in r²SCAN the bands are far from parabolic, so the band mass is rough, and so is a shallow level's depth. Only the nearest neighbours are listed, so longer bonds may be left out.", "In r²SCAN+rVV10 the crystal's bands meet or nearly do, so its step to the valence-band top is rough."]}, "run_times": {"this_property": ["Our DFT code, r²SCAN single point (12 atoms, 36 k-points): 10 s on 4 vCPUs (AMD EPYC).", "Our DFT code, r²SCAN single point (12 atoms, 360 k-points): 16 s on 16 vCPUs (AMD EPYC).", "Our DFT code, r²SCAN single point with band energies, 3 runs (12 atoms, 160 k-points): from 10 s (bands at 21 k-points) to 22 s (bands at 233 k-points) on 16 vCPUs (AMD EPYC), summing to 43 s.", "Our DFT code, r²SCAN single point with band energies (12 atoms, 80 k-points, bands at 4 k-points): 20 s on 4 vCPUs (AMD EPYC).", "Our DFT code, HSE06 single point with band energies, 4 runs (12 atoms, 64 k-points): from 6.2 min (bands at 3 k-points) to 8.2 min (bands at 11 k-points) on 16 vCPUs (AMD EPYC), summing to 30 min.", "Our DFT code, HSE06 single point (12 atoms, 64 k-points): 3.6 min on 16 vCPUs (AMD EPYC).", "Our DFT code, r²SCAN DFPT permittivity and Born charges with their ground state, stopped by an error (12 atoms, 36 k-points): 4.5 min on 16 vCPUs (AMD EPYC).", "Our DFT code, HSE06 DFPT permittivity and Born charges with their ground state (12 atoms, 36 k-points): 46 min on 32 vCPUs (AMD EPYC).", "Our DFT code, r²SCAN DFPT Γ-point phonons with their ground state (12 atoms, 36 k-points): 19 min on 16 vCPUs (AMD EPYC).", "pydefect, finite-size charge corrections, 13 runs: 2 to 4 s each on 4 vCPUs (AMD EPYC), summing to 39 s.", "Its runs, timed or not, include those on the perfect crystal, and the semilocal search for the defect's structures."]}}